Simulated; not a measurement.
{"formula": "Co2Pt3", "space_group": "I4/mmm", "property": "surface energy and work function", "of": {"face": "(1 0 5)", "termination": "Co2Pt3, with Co2Pt3 at 2.20 Å beneath it as cut"}, "method": {"name": "r²SCAN on a slab", "program": "dft", "known_error": "In our r²SCAN tests on four faces of Fe and Ni, work functions were 0.25 to 1.0 eV too low, and Fe's mean surface energy matched measurement; other magnets' are untested."}, "notes": ["The slab was started in the crystal's magnetic order, and no other was tried at the face.", "The surface stress is rough: in our test on one face of a metal, it went from 0.8 to 1.9 N/m with the mesh and the thickness.", "The moments are sizes, for each element's outermost atoms, however deep those lie. Each is within a sphere whose radius is about 0.4 of its atom's shortest bond, so a change in that bond at the face changes the value by that alone.", "The cut breaks 25.5 Co–Pt (2.62 to 2.66 Å), 16.0 Pt–Pt (2.70 to 2.86 Å) and 6.4 Co–Co (2.70 Å) bonds per nm², for the two new faces together.", "The slab is bare and stoichiometric. A learned potential (PET-OMat) chose its cut and starting positions, from which r²SCAN relaxed it. A reconstruction may have been missed, and no other thickness was tried.", "The values leave out spin–orbit coupling.", "The remaining notes are on the crystal's structure and ground state.", "r²SCAN puts the magnetic metals Cr, Fe and Co too low in energy beside many of their compounds, so one that has been made can seem unstable, most of all where that element is among its competing phases.", "r²SCAN can give a metal moments that are too large, or that the real one lacks, and can choose the wrong order."], "structure": {"cell": {"a": 2.699, "c": 18.881}, "sites": [["Co", "4e", 0, 0, 0.4016], ["Pt", "2a", 0, 0, 0], ["Pt", "4e", 0, 0, 0.1936]], "relaxed_in": "r²SCAN", "starting_structure": "a calculated one from the Alexandria database", "slab": {"atoms": 25, "thickness_A": 11.0, "surface_cell": {"a": 2.7, "b": 11.68, "gamma": 96.6}}}, "values": {"surface_energy_J_per_m2": 1.79, "work_function_eV": 5.15, "tensile_surface_stress_averaged_over_directions_N_per_m": 2.7, "outer_atoms_move_out_from_slab_middle_A": {"Pt": 0.0, "Co": -0.07}, "moment_within_spheres_of_topmost_atoms_μB": {"Pt": 0.29, "Co": 2.25}, "their_moment_within_spheres_in_the_crystal_μB": {"Pt": 0.37, "Co": 2.24}}, "ground_state": {"method": "r²SCAN", "program": "dft", "energy_above_hull_meV_per_atom": 1, "magnetic_order": "ferromagnetic"}, "run_times": {"this_property": ["The learned potential PET-OMat, first guess at the structure, which DFT may not use (5 atoms): 10 s on 4 vCPUs (Intel Xeon).", "The learned potential PET-OMat, screening and relaxations of candidate slabs, 3 runs (at most 96 atoms): from 20 s (1 face) to 2.1 min (14 faces) on 16 vCPUs, summing to 3.0 min.", "r²SCAN relaxation in a fixed cell (25 atoms, 56 k-points, spin-polarised, cell with vacuum, 5 steps): 7 s on one H100 GPU.", "r²SCAN single point (25 atoms, 105 k-points, spin-polarised, cell with vacuum): 99 s on 16 vCPUs (AMD EPYC).", "r²SCAN single point, 2 runs (5 atoms, spin-polarised): 95 s (3,087 k-points) and 1.9 min (3,150 k-points) on 4 vCPUs (Intel Xeon).", "r²SCAN relaxation in a fixed cell, 2 runs (spin-polarised, cell with vacuum): 31 s (10 atoms, 196 k-points, 5 steps) and 4.0 min (20 atoms, 56 k-points, 8 steps) on 16 vCPUs.", "r²SCAN single point, 3 runs (spin-polarised): from 11 s (10 atoms, 441 k-points, cell with vacuum) to 4.3 min (20 atoms, 126 k-points, cell with vacuum) on 16 vCPUs, summing to 5.0 min.", "Together these used 4.0 vCPU-hours and 7 s of an H100.", "These runs were for 3 cuts of its faces together."]}}